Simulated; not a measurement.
{"formula": "NbSb", "space_group": "Cmcm", "property": "Mössbauer parameters", "of": {"nucleus": "121Sb"}, "method": {"name": "r²SCAN", "program": "dft", "known_error": "In our tests its isomer shifts missed 16 measured ones by 0.5 mm/s on average, and its quadrupole couplings missed 83 measured ones of various elements, three of them Sb's, by 10% in the median."}, "notes": ["The parameters are for atoms at rest. Velocities are for the γ ray of 37.13 keV. The coupling is eQVzz, for the ground level's tabulated quadrupole moment Q of −543 mb (Stone, IAEA, INDC(NDS)-0833, 2021). A site's number counts its element's sites in the structure's order.", "The isomer shift is against InSb, from the density at the nucleus by a straight line that is fitted to the measured shifts of 16 sites. In our tests that line put InSb itself at +0.47 mm/s, and not at zero. How well it ranks similar crystals hasn't been tested.", "Spin–orbit coupling is left out, which can move the gradients at and beside Sb. In our tests it moved some heavy elements' by next to nothing, and Bi's in Bi₂Se₃ by over half."], "structure": {"cell": {"a": 3.67, "b": 10.051, "c": 13.407}, "sites": [["Nb", "4c", 0, 0.1014, 0.25], ["Nb", "8f", 0, 0.4291, 0.1138], ["Sb", "4c", 0, 0.8135, 0.25], ["Sb", "8f", 0, 0.1408, 0.0464]], "relaxed_in": "r²SCAN", "starting_structure": "a calculated one from the Alexandria database"}, "values": {"sites": {"Sb1": {"isomer_shift_mm_per_s": 1.87, "quadrupole_coupling_mm_per_s": -2.18, "Vzz_1e21_V_per_m2": 4.98, "asymmetry": 0.4, "Vzz_axis": "along c"}, "Sb2": {"isomer_shift_mm_per_s": 0.93, "quadrupole_coupling_mm_per_s": 6.3, "Vzz_1e21_V_per_m2": -14.4, "asymmetry": 0.48, "Vzz_axis": "at 16° to its shortest bond (to Nb)"}}, "mean_isomer_shift_mm_per_s": 1.24}, "ground_state": {"method": "r²SCAN", "program": "dft", "energy_above_hull_meV_per_atom": 69, "magnetic_order": "none"}, "notes_on_the_results": {"notes": ["By Löwdin's projections, Sb1's valence shell holds 1.44 s and 3.49 p electrons, of which the p orbital along the axis of Vzz holds 1.14 electrons, and the two across it 1.18 each on average; Sb2's valence shell holds 1.52 s and 3.37 p electrons, of which the p orbital along the axis of Vzz holds 1.20 electrons, and the two across it 1.09 each on average. These counts move charge from anions to cations, so they compare only between sites with like neighbours, and to about 0.03 electron. In our tests an imbalance of under 0.2 electron followed the gradient poorly. In a few test crystals an s electron was worth about −19 mm/s of shift, and a p electron +1."]}, "run_times": {"this_property": ["r²SCAN single point with electric field gradients, 2 runs (12 atoms): 11 s (450 k-points) and 25 s (864 k-points) on 16 vCPUs (AMD EPYC).", "r²SCAN single point (12 atoms, 450 k-points): 17 s on 16 vCPUs (AMD EPYC).", "Together these used 14 vCPU-minutes."]}}